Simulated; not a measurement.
{"formula": "MgSiAsP", "space_group": "Cc", "property": "point defect", "of": {"defect": "C on P's site"}, "method": {"name": "r²SCAN supercell at one k-point, searched from several starting structures in PBEsol, corrected for its size, and set against HSE06's band edges", "program": "VASP 6.6.1, with our DFT code for the band edges and the permittivity, and pydefect 0.10.1 for the correction", "known_error": "Twenty-four acceptors' levels were 0.26 eV from measured ones on average, and mostly too deep; formation energies were 0.5 eV off for Schottky and Frenkel pairs, nearly all in halides, and a like calculation of neutral oxygen vacancies was 0.8 eV off."}, "notes": ["Charges from +1 to −1 were calculated, in a supercell of 48 atoms whose images lie 10.5 Å apart. There, at one mean-value k-point, away from Γ, VASP relaxed eight defect structures with PBEsol, and then, with r²SCAN, the best at each charge that the defect held. A relaxation stops, often at its first step in the second functional, once it is predicted to gain under 4 meV more in the first or 8 meV in the second, and that gain is counted. One that runs out of steps may have up to 50 meV left. The size correction (after Kumagai and Oba) uses a static permittivity of 10.4 to 10.7 by axis.", "Only the nearest neighbours are listed, so longer bonds may be left out.", "The remaining notes are on the crystal's structure and ground state.", "The gap in r²SCAN is typically 20 to 30% too narrow, by our tests."], "values": {"host_band_gap_eV": 1.86, "stable_charges": [0, -1], "transition_levels": [{"charges": "0/-1", "above_valence_band_eV": 0.05, "below_conduction_band_eV": 1.82, "kind": "shallow acceptor"}], "formation_energy_with_fermi_level_at_valence_band_top_eV": {"+1": 3.76, "0": 2.98, "-1": 3.03}, "formation_energy_with_fermi_level_in_mid_gap_eV": 2.1, "growth_for_these_energies": {"favours_the_defect": "most", "chemical_potentials_from_elements_at_0_K_eV": {"C": -0.32, "P": -0.27}, "in_equilibrium_with": ["solid Mg₃As₂ from the Materials Project", "solid MgAs₄ from the Materials Project", "solid SiC from the Materials Project"]}}, "structure": {"cell": {"a": 8.232, "b": 8.232, "c": 6.594, "beta": 127.78}, "sites": [["Mg", "4a", 0, 0.1317, 0], ["Si", "4a", 0.0118, 0.3802, 0.4996], ["As", "4a", 0.1519, 0.1429, 0.7494], ["P", "4a", 0.1127, 0.3969, 0.2502]], "relaxed_in": "r²SCAN", "starting_structure": "a calculated one from the Open Quantum Materials Database"}, "ground_state": {"method": "r²SCAN", "program": "our DFT code", "energy_above_hull_meV_per_atom": 2, "magnetic_order": "none"}, "notes_on_the_results": {"notes": ["Aligned by the mean electrostatic potential, HSE06's valence-band top lies 0.26 eV below r²SCAN's, and its conduction-band bottom 0.07 eV above r²SCAN's, whose gap is 1.53 eV with the supercell's settings. Unless it is said below, a deep level stays put while those edges move, so its depth changes by that edge's shift.", "The level (0/−1) is shallow: no deeper state of its hole was found by a search that began in PBEsol, and a hydrogen-like model with a calculated band mass of 0.38 free-electron masses binds it by roughly 0.047 eV. No positive state was found to be stable in the gap (though the crossing (+1/−1) lies only 0.37 eV inside the valence band).", "At a charge of −1, it has 2 Si at 1.84 Å and 2 Mg at 2.22 Å, where P had 2 Si at 2.26 Å and 2 Mg at 2.55 Å.", "At a charge of +1 it or the atoms near it can rearrange, but the best such structure that was found misses being stable by 0.78 eV where it comes nearest: it has 2 Si at 1.91 to 1.98 Å, 1 P at 2.01 Å and 2 Mg at 2.28 to 2.42 Å, where P had 2 Si at 2.26 Å and 2 Mg at 2.55 Å, and lies 0.5 Å off the site, and one P atom has moved 1.4 Å towards the defect's site.", "These energies put the crystal 2 meV per atom above its competing phases of other formulas, which is within the functional's error, so it is taken as level with them, which narrows the chemical potentials' range or fixes them."]}, "run_times": {"this_property": ["Our DFT code, r²SCAN single point (8 atoms, 60 k-points): 7 s on 4 vCPUs (AMD EPYC).", "Our DFT code, HSE06 single point with band energies (8 atoms, 60 k-points, bands at 4 k-points): 65 s on 16 vCPUs (AMD EPYC).", "Our DFT code, r²SCAN single point with band energies (8 atoms, 5×5×5 k-mesh, bands at 4 k-points): 13 s on 4 vCPUs (AMD EPYC).", "Our DFT code, r²SCAN DFPT Γ-point phonons, permittivity and Born charges with their ground state (8 atoms, 80 k-points, further k-points of its own for the field's response): 46 s on 16 vCPUs (AMD EPYC).", "pydefect, finite-size charge corrections, 7 runs: 1 to 3 s each on 4 vCPUs (AMD EPYC), summing to 15 s.", "Its runs, timed or not, include those on the perfect crystal, and any on an element, but not those behind its hull of competing phases."]}}